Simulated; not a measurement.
{"formula": "PaMo6S8", "space_group": "R-3", "property": "relaxed structure and formation energy", "method": {"name": "r²SCAN", "program": "dft", "known_error": "On compounds of Pa to Cm in our tests, with or without rVV10, it missed over 50 measured formation enthalpies by 0.07 to 0.08 eV per atom and 147 volumes by 2.2% on average. Its competing phases and elements may have used any of our builds. Put on one zero, their energies agreed within 0.13 meV per atom in nine of ten, but about one magnetic run in fifty ended in another state."}, "notes": ["A learned potential took the relaxation's first steps, and DFT finished it. No distortion of lower symmetry was looked for, except any that an order of spins or orbitals brings, so the crystal may be unstable against one.", "The values with spin–orbit coupling rest on a further run, with no atom moved and the spins started along c. All the others leave it out. With Pa to Cm we haven't tested the coupling's effect on the formation energy against measurement, and it can differ much between functionals and between programs.", "The hull is built from a list of measured and predicted phases of these elements, in the same method. Most of those were relaxed by a learned potential and then loosely by DFT, which in a few left the potential's cell as it was.", "In our tests the cohesive energies of 22 transition metals missed by 0.4 eV per atom on average, and a compound carries its elements' errors in proportion.", "In our tests the cohesive energies of Th to Cm missed by up to 1 eV per atom.", "A label such as S1 counts that element's sites, in the structure's order.", "The formation energy is relative to tetragonal Pa, bcc Mo and orthorhombic S₈.", "Our list of phases has no other structure of this formula, so none was compared.", "Few compounds of Pa have been made, so a missing competing phase is likelier than usual.", "A partly filled 5f shell has several states in r²SCAN, and a calculation can end in one that is up to 0.1 eV per atom above the lowest, with another gap and another ranking of the magnetic orders.", "The moments on protactinium are the spins alone, without the orbital moment, which opposes the spin and is usually as large or larger. The real moments on protactinium, and their order, may be quite different, or they may vanish.", "Protactinium has no stable isotope, so this crystal is radioactive.", "With spin–orbit coupling a gap in r²SCAN is usually too narrow, so it needn't be nearer the real one than the gap without.", "r²SCAN can choose the wrong magnetic order, or give one to a crystal that really has none."], "caution": "Some of these results are doubtful; see the notes after them.", "values": {"formation_energy_eV_per_atom": -1.02, "energy_above_hull_meV_per_atom": 0, "cohesive_energy_eV_per_atom": 5.27, "band_gap_eV": 0.45, "gap_is_direct": false, "least_direct_gap_eV": 0.52, "density_g_per_cm3": 6.49, "volume_Å3_per_atom": 18.14, "magnetic_order": "ferromagnetic", "kind_of_order_is_decided_in_this_method": false, "net_moment_μB_per_formula_unit": 1.0, "formation_energy_with_spin_orbit_eV_per_atom": -1.016, "band_gap_with_spin_orbit_eV": 0.34, "dimensions_of_bonding": 3, "is_polar": false, "nearest_neighbours_Å": {"Mo–S": 2.41, "Pa–S": 2.73}, "neighbours": {"Pa": "8 S (2 at 2.73 and 6 at 2.97 Å) [PaS₈ cube]", "Mo": "5 S at 2.41 to 2.60 Å and 5 Mo (2 at 2.65, 2 at 2.68 and 1 at 3.21 Å)", "S1": "3 Mo at 2.41 Å and 1 Pa at 2.73 Å", "S2": "4 Mo at 2.44 to 2.60 Å and 1 Pa at 2.97 Å"}, "lowest_mixture_of_other_formulas": [{"formula": "MoS2", "space_group": "P6_3/mmc", "share_of_atoms": 0.6, "formation_energy_eV_per_atom": -0.977, "structure_is_from": "the Materials Project"}, {"formula": "PaS2", "space_group": "P-62m", "share_of_atoms": 0.2, "formation_energy_eV_per_atom": -1.915, "structure_is_by_analogy": true}, {"formula": "Mo", "share_of_atoms": 0.2}], "energy_above_that_mixture_meV_per_atom": -51}, "structure": {"cell": {"a": 9.098, "c": 11.389}, "sites": [["Pa", "3a", 0, 0, 0], ["Mo", "18f", 0.0181, 0.1762, 0.4034], ["S", "6c", 0, 0, 0.2399], ["S", "18f", 0.0044, 0.6228, 0.7489]], "relaxed_in": "r²SCAN", "before_relaxation": {"source": "a calculated one from the Open Quantum Materials Database", "space_group": "R-3", "cell": {"a": 9.046, "c": 11.42}, "sites": [["Pa", "3a", 0, 0, 0], ["Mo", "18f", 0.0195, 0.18, 0.4018], ["S", "6c", 0, 0, 0.2395], ["S", "18f", 0.0072, 0.6227, 0.7506]]}}, "notes_on_the_results": {"notes": ["Through its 8 S, Pa shares edges with 6 Mo, and corners with 18 Mo. Through its 5 S, Mo shares edges with 1 Pa and 5 Mo, and corners with 3 Pa and 4 Mo (Mo–S–Mo 122 to 131°).", "The relaxed crystal is itself among the listed phases, one built by analogy with a form of UMo₆S₈.", "The magnetic order is undecided, since the lowest states are too close to rank with confidence.", "The gap depends on the order: in r²SCAN and on the same k-points, another state, with opposed spins and no net moment, has a gap that is 0.10 eV wider.", "A distortion to a lower symmetry strains the crystal by up to 0.4%, which is averaged out in the structure that is given. Before that averaging, Pa has 8 S at 2.73 to 2.98 Å.", "The band gap is indirect, from a point near k = (0.18, −0.15, 0.39) to the zone-boundary point k = (0, 0.5, 1). Both edges of the gap belong to the majority spin. The least direct gap within one spin lies at the zone-boundary point k = (0.5, 0, 0.5). r²SCAN puts the filled 5f levels of protactinium too high and the empty ones too low, so the real gap may be much wider than r²SCAN's. Here k is in the reciprocal axes of the conventional cell.", "Spin–orbit coupling changes the gap by at most a third, and on average narrows the direct gaps by under a third of the least one, so the bands are taken not to be inverted by it."]}, "run_times": {"relaxation_and_ground_state": ["The learned potential PET-MAD, first guess at the structure, which DFT may not use (15 atoms): 11 s on 4 vCPUs (Intel Xeon).", "r²SCAN single point, 2 runs (15 atoms, spin-polarised): 90 s (32 k-points) and 94 s (81 k-points, light settings) on 4 vCPUs (Intel Xeon).", "r²SCAN single point, 4 runs (spin-polarised): from 28 s (15 atoms, 6×6×6 k-mesh, light settings) to 2.2 min (15 atoms, 432 k-points) on 16 vCPUs, summing to 5.4 min.", "r²SCAN relaxation (15 atoms, 128 k-points, spin-polarised, 7 steps): 4.3 min on 16 vCPUs (Intel Xeon).", "r²SCAN single point (15 atoms, 196 k-points, light settings): 20 s on 4 vCPUs (Intel Xeon).", "r²SCAN single point, 16 runs (spin-polarised): from 11 s (15 atoms, 96 k-points, light settings) to 1.7 min (30 atoms, 108 k-points, light settings) on 16 vCPUs, summing to 12 min.", "r²SCAN relaxation, 3 runs (spin-polarised): from 66 s to 93 s (both of those: 30 atoms, 40 k-points, 5 steps) on 16 vCPUs, summing to 3.9 min.", "r²SCAN single point with band energies, 3 runs (15 atoms, spin-polarised): from 17 s (48 k-points, bands at 19 k-points) to 67 s (128 k-points, bands at 221 k-points) on 16 vCPUs, summing to 1.9 min.", "r²SCAN+SOC single point with band energies, 2 runs (15 atoms, 48 k-points): 70 s (bands at 19 k-points) and 2.0 min (with a search for the band edges over many further k-points) on 16 vCPUs (Intel Xeon).", "Together these used 8.5 vCPU-hours."]}}